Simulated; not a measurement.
{"formula": "KMnAlO4", "space_group": "P2/m", "property": "effective masses", "method": {"name": "r²SCAN+U without spin–orbit coupling or phonons, as the bare bands' conductivity masses, averaged over each edge's carriers at 300 K", "program": "The DFT code and BoltzTraP2 26.3.1"}, "notes": ["A carrier's mass is the harmonic mean over directions.", "The distance to the next band is the least at one k-point, among the states within 0.1 eV of the edge.", "The moments are held in their order, which a real crystal may have lost at 300 K. Another order, even of nearly the same energy, can halve or double a heavy mass.", "These masses can depend strongly on the U, and with the same U two codes differed by a quarter in one of our tests. Real carriers in such a crystal may hop as small polarons, which are left out.", "The remaining notes are on the crystal's structure and ground state.", "In our tests on oxides, the gap in r²SCAN with a U missed measured ones by 0.5 eV on average, and was about as often too wide as too narrow.", "r²SCAN+U can choose the wrong magnetic order, or give one to a crystal that really has none."], "caution": "Some of these results are doubtful; see the notes after them.", "structure": {"cell": {"a": 4.893, "b": 2.883, "c": 6.483, "beta": 105.81}, "sites": [["K", "1a", 0, 0, 0], ["Mn", "1f", 0, 0.5, 0.5], ["Al", "1g", 0.5, 0, 0.5], ["O", "2m", 0.2213, 0, 0.6571], ["O", "2n", 0.2774, 0.5, 0.3445]], "relaxed_in": "r²SCAN+U (U = 1.7 eV on Mn)", "starting_structure": "a calculated one, made by putting other elements into a structure from the Materials Project or the Crystallography Open Database and relaxing it with the learned potential PET-OMat"}, "values": {"electron_mass_mₑ": 2.5, "electron_masses_by_direction_mₑ": {"along b": 1.1, "at 17° from the normal to the bc plane": 5.3, "at 17° from c": 12}, "electron_density_of_states_mass_mₑ": 4.7, "effective_density_of_conduction_states_at_300_K_per_cm3": 2.6e+20, "distance_to_the_next_conduction_band_of_its_spin_eV": 0.49, "hole_mass_mₑ": 3.7, "hole_masses_by_direction_mₑ": {"at 3° from the normal to the bc plane": 2.1, "at 3° from c": 4.6, "along b": 8.6}, "hole_density_of_states_mass_mₑ": 7.9, "effective_density_of_valence_states_at_300_K_per_cm3": 5.5e+20, "distance_to_the_next_valence_band_of_its_spin_eV": 0.01}, "ground_state": {"method": "r²SCAN+U", "program": "dft", "energy_above_hull_meV_per_atom": 10, "magnetic_order": "antiferromagnetic"}, "notes_on_the_results": {"notes": ["The magnetic cell is twice as large as the crystal's primitive cell. That folds the bands, so the next band can be the same one, brought from another wavevector.", "The remaining notes are on the crystal's structure and ground state.", "The crystal's relaxation began in space group P-1 with 7 atoms in the primitive cell, and ended within 0.03 Å of the higher symmetry of space group P2/m."], "on_the_method": {"known_error": "We have no test on magnets or on bands as narrow as its holes', whose masses depend strongly on the functional and the U, and whose real carriers often hop as small polarons."}}, "run_times": {"this_property": ["r²SCAN+U single point with band energies, 6 runs (14 atoms, 216 k-points, spin-polarised): from 7 s (bands at 1 k-point) to 50 s (bands at 320 k-points) on 16 vCPUs, summing to 3.1 min.", "BoltzTraP2, band interpolation and Boltzmann transport (14 atoms, 18 bands, 594 irreducible k-points): 17 s on 4 vCPUs (AMD EPYC).", "Together these used 51 vCPU-minutes."]}}